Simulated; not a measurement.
{"material": "Zr₃In on Si(110)", "family": "metallic compounds on silicon and germanium", "design": {"semiconductor": "Si", "face": "(110)", "contact": "Zr3In"}, "name": "Zr₃In on Si(110)", "semiconductor": "Si", "semiconductor_face": "(110)", "contact": "Zr3In", "contact_structure": "relaxed from COD 1539279", "contact_space_group": "Pm-3m", "spin": "none, so any magnetic order is left out", "terminating_element": null, "segregated_element": null, "method": "Periodic cells of alternating semiconductor and contact, each with two interfaces and its own orientation of the contact, which takes the strain. The learned potential PET-MAD chose each cell's endings and arrangement. Our DFT code then relaxed all but the semiconductor's middle in r²SCAN (PAW, 480 eV). A barrier joins r²SCAN's Fermi level to the bulk's HSE06 band edges through the electrostatic potential in that middle, with spin–orbit coupling in the valence edge. It and the interface energy are means of the cell's two interfaces. The interface energy is against the bulk semiconductor and the strained contact, whose strain energy is the learned potential's, at the chemical potentials given, which are in the middle of any range that is left free, and against the pure element for any added atoms. That with no reservoir has each cell at the potentials that favour it least, of those that the two crystals allow. A relaxation has settled once its forces are under 0.12 eV/Å and the next step promises under 0.03 eV, or once they are under 0.35 eV/Å and two steps have gained under 0.03 eV.", "check_against_measurements": {"summary": "This method failed its comparison with measurements on such contacts. Against published barriers of 12 compound contacts on Si and Ge, half of them sputtered nitrides and most with one reading, it was 0.30 eV off (root mean square). The difference between two contacts was 0.36 eV off, which is worse than the 0.26 eV of predicting none, and had the right sign in only 7 of 18 pairs that differ by 0.2 eV or more. Three of the nitrides, including the worst miss, had an amorphous layer at the interface, which the calculation lacks, but it fails without them too. SiGe and interface energies are unchecked. So these values are this method's, and aren't known to be a real contact's.", "properties": {}}, "notes": ["every interface is clean and at 0 K; the search lets the outer 3 to 4 Å of each crystal mix, which for a reactive metal can take up most or all of the contact, as that may be only 11 Å thick", "the search is short and can miss the lowest arrangement, and the barriers have no image lowering or band bending", "the k-mesh is shifted to leave out the zone's centre, so states at a band's very edge aren't sampled; a negative barrier means that the Fermi level lies in the band, and its size is rough", "VASP supplied the band edges' small steps from the k-mesh to the true extrema, and the spin–orbit shift"], "caution": "Some of these results are doubtful; see the notes after them.", "electron_barrier_eV": 0.42, "hole_barrier_eV": 0.7, "hse06_band_gap_eV": 1.12, "interface_energy_J_per_m2": -0.34, "interface_energy_with_no_reservoir_J_per_m2": -0.22, "values_are": "means over the cells", "cells_without_a_result": 0, "barrier_standard_error_eV": 0.1, "barrier_standard_error_is": "from the 0.14 eV by which such a contact's cells usually scatter", "chemical_potentials_against_the_elements_eV": {"Si": 0.0, "Zr": -0.2, "In": -0.61}, "cells": [{"contact_face": "(110)", "contact_strains_percent": [-0.5, -0.5], "area_angstrom2": 83.7, "formula": "In12Si103Zr41", "electron_barrier_eV": 0.41, "hole_barrier_eV": 0.71, "interface_energy_J_per_m2": -0.27, "rough_electron_barriers_at_the_semiconductors_upper_and_lower_faces_from_the_field_in_its_middle_eV": [0.57, 0.26], "k_mesh": [4, 4, 1], "largest_force_eV_per_angstrom": 0.109, "relaxation_settled": true, "thickest_mixed_layer_angstrom": 3.3, "contact_atoms": 53, "contact_atoms_over_3.6_angstrom_from_the_semiconductors": 21, "structure_from_the_learned_potential": {"lattice_angstrom": [[7.693, 0.0, 0.0], [0.0, 10.879, 0.0], [-3.273, 2.308, 37.95]], "species": ["Zr", "Zr", "Zr", "Zr", "Zr", "Zr", "In", "In", "In", "Zr", "Zr", "Zr", "Si", "Zr", "Zr", "Zr", "Si", "Si", "Si", "Si", "Si", "Zr", "Si", "Zr", "Zr", "Si", "Si", "Si", "Si", "Si", "Si", "Si", "Si", "Si", "Si", "Si", "Si", "Si", "Si", "Si", "Si", "Si", "Si", "Si", "Si", "Si", "Si", "Si", "Si", "Si", "Si", "Si", "Si", "Si", "Si", "Si", "Si", "Si", "Si", "Si", "Si", "Si", "Si", "Si", "Si", "Si", "Si", "Si", "Si", "Si", "Si", "Si", "Si", "Si", "Si", "Si", "Si", "Si", "Si", "Si", "Si", "Si", "Si", "Si", "Si", "Si", "Si", "Si", "Si", "Si", "Si", "Si", "Si", "Si", "Si", "Si", "Si", "Si", "Si", "Si", "Si", "Si", "Si", "Si", "Si", "Si", "Si", "Si", "Si", "Si", "Si", "Si", "Si", "Si", "Zr", "In", "Zr", "Si", "Si", "Zr", "Zr", "Zr", "Si", "Si", "Si", "Si", "Zr", "Zr", "Zr", "In", "In", "Si", "Zr", "Zr", "Zr", "Zr", "Zr", "Zr", "In", "In", "In", "Zr", "Zr", "Zr", "Zr", "Zr", "Zr", "Zr", "Zr", "Zr", "In", "In", "In", "Zr", "Zr", "Zr"], "cartesian_positions_angstrom": [[1.22, 2.789, -15.914], [3.807, 4.622, -15.894], [6.465, 6.371, -15.816], [6.3, 0.907, -15.753], [1.257, 8.186, -15.755], [3.787, 10.072, -15.712], [6.371, 3.617, -14.63], [3.872, 7.322, -14.509], [1.18, 0.082, -14.45], [1.322, 5.374, -13.964], [3.529, 2.215, -13.868], [6.487, 8.954, -13.815], [5.018, 0.15, -13.464], [4.902, 5.107, -12.644], [3.078, 9.498, -12.351], [6.955, 1.712, -12.389], [2.772, 6.67, -11.964], [7.35, 4.404, -11.856], [5.028, 7.633, -11.847], [2.009, 1.077, -11.918], [0.448, 9.988, -11.74], [0.131, 7.145, -11.672], [4.648, 2.733, -11.404], [2.157, 3.759, -11.31], [5.909, 9.492, -10.233], [3.638, 10.788, -9.771], [3.928, 5.318, -9.699], [5.613, 1.416, -9.682], [5.837, 6.726, -9.637], [0.1, 5.286, -9.602], [1.996, 6.69, -9.587], [0.087, 0.29, -9.581], [2.027, 1.578, -9.506], [7.691, 9.544, -7.751], [5.751, 2.683, -7.69], [3.836, 9.508, -7.757], [3.902, 4.113, -7.665], [1.918, 8.152, -7.74], [5.776, 8.146, -7.702], [7.674, 4.039, -7.635], [1.971, 2.81, -7.562], [5.78, 6.808, -5.758], [5.767, 1.34, -5.766], [1.923, 6.82, -5.787], [1.934, 1.333, -5.745], [-0.007, -0.008, -5.783], [0.002, 5.454, -5.76], [3.856, -0.025, -5.793], [3.855, 5.47, -5.761], [0.0, 9.519, -3.846], [0.0, 4.08, -3.846], [3.846, 9.519, -3.846], [3.846, 4.08, -3.846], [1.923, 2.72, -3.846], [1.923, 8.159, -3.846], [5.77, 2.72, -3.846], [5.77, 8.159, -3.846], [1.923, 1.36, -1.923], [1.923, 6.8, -1.923], [5.77, 1.36, -1.923], [5.77, 6.8, -1.923], [3.846, 5.44, -1.923], [3.846, 0.0, -1.923], [0.0, 5.44, -1.923], [0.0, 0.0, -1.923], [3.846, 4.08, 0.0], [3.846, 9.519, 0.0], [0.0, 4.08, 0.0], [0.0, 9.519, 0.0], [5.77, 8.159, 0.0], [5.77, 2.72, 0.0], [1.923, 8.159, 0.0], [1.923, 2.72, 0.0], [5.77, 6.8, 1.923], [5.77, 1.36, 1.923], [1.923, 6.8, 1.923], [1.923, 1.36, 1.923], [0.0, 0.0, 1.923], [0.0, 5.44, 1.923], [3.846, 0.0, 1.923], [3.846, 5.44, 1.923], [0.0, 9.519, 3.846], [0.0, 4.08, 3.846], [3.846, 9.519, 3.846], [3.846, 4.08, 3.846], [1.923, 2.72, 3.846], [1.923, 8.159, 3.846], [5.77, 2.72, 3.846], [5.77, 8.159, 3.846], [1.911, 1.336, 5.758], [1.93, 6.8, 5.768], [5.761, 1.343, 5.749], [5.771, 6.807, 5.78], [3.85, 5.456, 5.76], [3.84, -0.028, 5.816], [-0.001, 5.453, 5.77], [-0.014, -0.028, 5.777], [5.744, 2.758, 7.612], [1.909, 2.786, 7.612], [0.027, 9.466, 7.706], [1.946, 8.118, 7.714], [5.762, 8.136, 7.744], [3.835, 4.116, 7.683], [3.843, 9.51, 7.796], [7.658, 4.12, 7.709], [1.982, 1.448, 9.482], [5.814, 1.368, 9.47], [0.035, 0.019, 9.545], [5.669, 6.724, 9.656], [1.914, 6.857, 9.713], [7.662, 5.397, 9.73], [3.878, 10.797, 9.809], [3.774, 5.272, 9.748], [6.42, 2.933, 11.141], [7.059, 8.85, 11.327], [3.85, 2.272, 11.564], [1.742, 4.389, 11.573], [2.196, 8.358, 11.588], [4.65, 7.626, 11.71], [1.646, 0.273, 11.786], [6.001, 5.361, 12.124], [4.327, 10.053, 12.637], [0.204, 2.291, 12.792], [0.605, 6.754, 12.823], [6.874, 10.847, 13.203], [3.904, 4.269, 13.488], [3.076, 6.648, 13.814], [5.438, 2.181, 14.029], [1.156, 9.228, 14.019], [5.86, 7.861, 14.245], [0.402, 4.306, 14.387], [3.113, 0.497, 14.663], [0.53, 1.306, 15.41], [5.475, 5.094, 15.624], [5.702, 10.521, 15.733], [2.951, 3.238, 15.734], [0.572, 6.879, 15.81], [3.253, 8.795, 15.904], [3.09, 5.977, 17.257], [5.665, 2.369, 17.208], [0.545, 9.626, 17.289], [5.696, 7.768, 17.392], [0.496, 4.151, 17.393], [3.083, 0.597, 17.451], [3.086, 3.263, 18.95], [5.649, 10.528, 18.956], [0.539, 6.886, 18.947], [5.678, 5.069, 18.882], [0.53, 1.47, 18.914], [3.126, 8.738, 18.978], [0.535, 4.169, 20.604], [3.095, 0.553, 20.661], [5.684, 7.816, 20.563], [3.128, 5.988, 20.352], [5.658, 2.355, 20.416], [0.539, 9.649, 20.426]]}, "structure_relaxed_in_r2scan": {"lattice_angstrom": [[7.693, 0.0, 0.0], [0.0, 10.879, 0.0], [-3.27, 2.296, 38.002]], "species": ["Zr", "Zr", "Zr", "Zr", "Zr", "Zr", "In", "In", "In", "Zr", "Zr", "Zr", "Si", "Zr", "Zr", "Zr", "Si", "Si", "Si", "Si", "Si", "Zr", "Si", "Zr", "Zr", "Si", "Si", "Si", "Si", "Si", "Si", "Si", "Si", "Si", "Si", "Si", "Si", "Si", "Si", "Si", "Si", "Si", "Si", "Si", "Si", "Si", "Si", "Si", "Si", "Si", "Si", "Si", "Si", "Si", "Si", "Si", "Si", "Si", "Si", "Si", "Si", "Si", "Si", "Si", "Si", "Si", "Si", "Si", "Si", "Si", "Si", "Si", "Si", "Si", "Si", "Si", "Si", "Si", "Si", "Si", "Si", "Si", "Si", "Si", "Si", "Si", "Si", "Si", "Si", "Si", "Si", "Si", "Si", "Si", "Si", "Si", "Si", "Si", "Si", "Si", "Si", "Si", "Si", "Si", "Si", "Si", "Si", "Si", "Si", "Si", "Si", "Si", "Si", "Si", "Zr", "In", "Zr", "Si", "Si", "Zr", "Zr", "Zr", "Si", "Si", "Si", "Si", "Zr", "Zr", "Zr", "In", "In", "Si", "Zr", "Zr", "Zr", "Zr", "Zr", "Zr", "In", "In", "In", "Zr", "Zr", "Zr", "Zr", "Zr", "Zr", "Zr", "Zr", "Zr", "In", "In", "In", "Zr", "Zr", "Zr"], "cartesian_positions_angstrom": [[1.221, 2.803, -15.987], [3.871, 4.679, -15.964], [6.506, 6.45, -15.787], [6.274, 0.938, -15.782], [1.246, 8.239, -15.761], [3.773, 10.095, -15.775], [6.394, 3.656, -14.613], [3.887, 7.368, -14.53], [1.154, 0.119, -14.491], [1.496, 5.348, -14.03], [3.477, 2.336, -13.867], [6.445, 9.037, -13.769], [4.963, 0.244, -13.552], [4.796, 5.077, -12.631], [3.068, 9.578, -12.378], [6.88, 1.748, -12.388], [2.747, 6.774, -12.028], [7.305, 4.432, -12.014], [5.006, 7.639, -11.906], [1.843, 1.124, -12.023], [0.432, 10.002, -11.73], [0.106, 7.131, -11.728], [4.522, 2.705, -11.358], [2.036, 3.747, -11.337], [5.883, 9.459, -10.212], [3.646, 10.818, -9.751], [3.955, 5.314, -9.719], [5.602, 1.409, -9.677], [5.869, 6.719, -9.718], [0.171, 5.238, -9.656], [2.018, 6.699, -9.604], [0.085, 0.231, -9.559], [1.994, 1.578, -9.534], [7.688, 9.512, -7.733], [5.748, 2.681, -7.693], [3.845, 9.51, -7.757], [3.891, 4.106, -7.689], [1.929, 8.147, -7.747], [5.774, 8.098, -7.713], [7.662, 4.055, -7.655], [1.952, 2.798, -7.569], [5.764, 6.793, -5.752], [5.774, 1.341, -5.766], [1.918, 6.818, -5.789], [1.936, 1.334, -5.746], [-0.002, -0.018, -5.785], [-0.007, 5.45, -5.767], [3.865, -0.027, -5.798], [3.842, 5.453, -5.772], [0.0, 9.519, -3.846], [0.0, 4.08, -3.846], [3.846, 9.519, -3.846], [3.846, 4.08, -3.846], [1.923, 2.72, -3.846], [1.923, 8.159, -3.846], [5.77, 2.72, -3.846], [5.77, 8.159, -3.846], [1.923, 1.36, -1.923], [1.923, 6.8, -1.923], [5.77, 1.36, -1.923], [5.77, 6.8, -1.923], [3.846, 5.44, -1.923], [3.846, 0.0, -1.923], [0.0, 5.44, -1.923], [0.0, 0.0, -1.923], [3.846, 4.08, 0.0], [3.846, 9.519, 0.0], [0.0, 4.08, 0.0], [0.0, 9.519, 0.0], [5.77, 8.159, 0.0], [5.77, 2.72, 0.0], [1.923, 8.159, 0.0], [1.923, 2.72, 0.0], [5.77, 6.8, 1.923], [5.77, 1.36, 1.923], [1.923, 6.8, 1.923], [1.923, 1.36, 1.923], [0.0, 0.0, 1.923], [0.0, 5.44, 1.923], [3.846, 0.0, 1.923], [3.846, 5.44, 1.923], [0.0, 9.519, 3.846], [0.0, 4.08, 3.846], [3.846, 9.519, 3.846], [3.846, 4.08, 3.846], [1.923, 2.72, 3.846], [1.923, 8.159, 3.846], [5.77, 2.72, 3.846], [5.77, 8.159, 3.846], [1.914, 1.356, 5.769], [1.926, 6.786, 5.763], [5.764, 1.355, 5.762], [5.756, 6.782, 5.759], [3.84, 5.432, 5.762], [3.842, -0.017, 5.819], [-0.007, 5.438, 5.78], [-0.006, -0.015, 5.761], [5.75, 2.733, 7.664], [1.894, 2.78, 7.648], [0.006, 9.456, 7.652], [1.951, 8.136, 7.684], [5.751, 8.141, 7.68], [3.84, 4.094, 7.691], [3.848, 9.526, 7.802], [7.652, 4.131, 7.744], [1.913, 1.317, 9.434], [5.744, 1.305, 9.513], [-0.05, -0.065, 9.52], [5.683, 6.788, 9.629], [1.926, 6.882, 9.678], [7.671, 5.41, 9.768], [3.833, 10.782, 9.829], [3.845, 5.284, 9.729], [6.057, 2.774, 11.297], [7.081, 8.852, 11.42], [3.51, 2.238, 12.008], [1.933, 4.761, 11.655], [2.196, 8.25, 11.657], [4.693, 7.623, 11.73], [1.56, 0.222, 11.767], [6.061, 5.298, 12.113], [4.299, 10.055, 12.635], [0.257, 2.465, 12.637], [0.596, 6.825, 12.982], [6.871, 10.897, 13.213], [3.967, 4.316, 13.568], [3.142, 6.702, 13.888], [5.55, 2.275, 14.133], [1.177, 9.283, 14.073], [5.913, 7.918, 14.298], [0.45, 4.298, 14.434], [3.101, 0.556, 14.635], [0.544, 1.319, 15.416], [5.53, 5.139, 15.684], [5.687, 10.625, 15.73], [3.044, 3.261, 15.823], [0.603, 6.904, 15.886], [3.295, 8.859, 15.972], [3.104, 6.023, 17.29], [5.704, 2.4, 17.254], [0.548, 9.659, 17.285], [5.704, 7.8, 17.442], [0.527, 4.17, 17.447], [3.094, 0.643, 17.485], [3.146, 3.326, 19.0], [5.636, 10.543, 18.929], [0.541, 6.921, 18.967], [5.681, 5.127, 18.884], [0.558, 1.495, 18.912], [3.092, 8.745, 19.036], [0.544, 4.205, 20.631], [3.114, 0.572, 20.676], [5.694, 7.85, 20.61], [3.144, 6.017, 20.392], [5.663, 2.378, 20.364], [0.532, 9.697, 20.414]]}}, {"contact_face": "(110)", "contact_strains_percent": [5.5, 5.5], "area_angstrom2": 62.8, "formula": "In8Si80Zr29", "electron_barrier_eV": 0.43, "hole_barrier_eV": 0.69, "interface_energy_J_per_m2": -0.41, "k_mesh": [4, 4, 1], "largest_force_eV_per_angstrom": 0.095, "relaxation_settled": true, "thickest_mixed_layer_angstrom": 3.1, "contact_atoms": 37, "contact_atoms_over_3.6_angstrom_from_the_semiconductors": 13, "structure_from_the_learned_potential": {"lattice_angstrom": [[3.846, 5.44, 0.0], [-7.693, 5.44, 0.0], [-2.884, -1.168, 38.461]], "species": ["Zr", "Zr", "Zr", "Zr", "In", "In", "Zr", "Zr", "Si", "Si", "Zr", "Zr", "Si", "Zr", "Si", "Si", "Zr", "Si", "Si", "Si", "Si", "Si", "Si", "Si", "Si", "Si", "Si", "Si", "Si", "Si", "Si", "Si", "Si", "Si", "Si", "Si", "Si", "Si", "Si", "Si", "Si", "Si", "Si", "Si", "Si", "Si", "Si", "Si", "Si", "Si", "Si", "Si", "Si", "Si", "Si", "Si", "Si", "Si", "Si", "Si", "Si", "Si", "Si", "Si", "Si", "Si", "Si", "Si", "Si", "Si", "Si", "Si", "Si", "Si", "Si", "Si", "Si", "Si", "Si", "Si", "Si", "Si", "Si", "Si", "Si", "Zr", "Si", "Si", "Si", "Zr", "Zr", "Si", "Zr", "Zr", "Si", "Si", "Zr", "Zr", "Si", "In", "In", "Zr", "Zr", "Zr", "Zr", "In", "In", "Zr", "Zr", "Zr", "Zr", "Zr", "Zr", "In", "In", "Zr", "Zr"], "cartesian_positions_angstrom": [[-4.459, 4.61, -16.513], [1.32, 4.551, -16.186], [-0.661, 1.804, -16.028], [-2.592, 7.395, -15.943], [0.307, 6.958, -14.704], [-3.823, 9.989, -14.526], [-5.361, 6.817, -14.444], [-2.222, 4.595, -14.289], [0.291, 3.362, -14.134], [-5.049, 3.854, -14.095], [-2.611, 7.472, -12.583], [-0.858, 1.626, -12.566], [0.173, 8.216, -12.315], [0.54, 5.11, -12.123], [-5.695, 7.846, -11.853], [-4.313, 9.782, -11.731], [-5.509, 5.048, -11.708], [-2.727, 4.833, -11.484], [-1.016, 3.546, -10.614], [1.986, 6.783, -9.808], [-1.929, 7.026, -9.77], [-5.723, 6.874, -9.645], [-3.785, 10.871, -9.629], [-0.116, 5.494, -9.478], [-3.758, 5.571, -9.457], [-1.924, 2.675, -7.762], [-1.91, 8.205, -7.725], [1.934, 2.762, -7.705], [-3.826, 9.542, -7.688], [-0.015, 4.077, -7.631], [-3.814, 4.069, -7.667], [-1.922, 6.824, -5.795], [-5.76, 6.799, -5.788], [-1.926, 1.355, -5.784], [-3.827, 5.444, -5.764], [-0.001, 0.011, -5.765], [-0.01, 5.453, -5.732], [-3.846, 4.08, -3.846], [-3.846, 9.519, -3.846], [0.0, 4.08, -3.846], [-1.923, 8.159, -3.846], [1.923, 2.72, -3.846], [-1.923, 2.72, -3.846], [-1.923, 6.8, -1.923], [-5.77, 6.8, -1.923], [-1.923, 1.36, -1.923], [-3.846, 5.44, -1.923], [0.0, 0.0, -1.923], [0.0, 5.44, -1.923], [-3.846, 4.08, 0.0], [-3.846, 9.519, 0.0], [0.0, 4.08, 0.0], [-1.923, 8.159, 0.0], [1.923, 2.72, 0.0], [-1.923, 2.72, 0.0], [-1.923, 6.8, 1.923], [-5.77, 6.8, 1.923], [-1.923, 1.36, 1.923], [-3.846, 5.44, 1.923], [0.0, 0.0, 1.923], [0.0, 5.44, 1.923], [-3.846, 4.08, 3.846], [-3.846, 9.519, 3.846], [0.0, 4.08, 3.846], [-1.923, 8.159, 3.846], [1.923, 2.72, 3.846], [-1.923, 2.72, 3.846], [-1.934, 6.785, 5.767], [-5.784, 6.777, 5.75], [-1.911, 1.389, 5.793], [-3.863, 5.426, 5.787], [-0.019, -0.014, 5.784], [0.02, 5.462, 5.745], [-3.853, 4.067, 7.733], [0.046, 4.109, 7.65], [-1.945, 8.155, 7.691], [-1.889, 2.78, 7.72], [-5.806, 8.072, 7.701], [-3.906, 9.475, 7.721], [0.116, 5.598, 9.482], [-2.026, 6.766, 9.596], [-3.918, 5.285, 9.765], [-5.921, 6.551, 9.52], [-1.887, 1.602, 9.762], [-4.063, 10.666, 9.746], [-4.404, 8.084, 11.134], [0.957, 4.225, 11.244], [-4.124, 4.239, 12.087], [-1.723, 7.625, 11.791], [0.18, 1.76, 11.69], [-1.614, 4.76, 11.581], [2.758, 5.053, 12.386], [0.798, 6.917, 12.698], [-6.483, 4.264, 13.317], [-5.437, 6.717, 13.283], [-1.1, 3.036, 13.63], [-2.949, 6.549, 14.109], [1.526, 3.608, 14.371], [-0.68, 5.219, 14.209], [-4.341, 3.355, 15.007], [-0.593, 0.739, 14.937], [0.416, 6.248, 16.341], [-5.403, 6.186, 16.143], [-3.435, 8.946, 16.262], [-1.52, 3.491, 16.23], [-2.539, 6.205, 17.614], [1.322, 3.469, 17.618], [-4.416, 3.504, 17.932], [-0.582, 0.779, 17.877], [-1.557, 3.5, 19.262], [-5.406, 6.195, 19.332], [0.358, 6.195, 19.35], [-3.504, 8.895, 19.141], [-4.426, 3.467, 20.992], [-0.62, 0.754, 20.915], [-2.518, 6.186, 20.729], [1.314, 3.478, 20.756]]}, "structure_relaxed_in_r2scan": {"lattice_angstrom": [[3.846, 5.44, 0.0], [-7.693, 5.44, 0.0], [-2.915, -1.191, 38.541]], "species": ["Zr", "Zr", "Zr", "Zr", "In", "In", "Zr", "Zr", "Si", "Si", "Zr", "Zr", "Si", "Zr", "Si", "Si", "Zr", "Si", "Si", "Si", "Si", "Si", "Si", "Si", "Si", "Si", "Si", "Si", "Si", "Si", "Si", "Si", "Si", "Si", "Si", "Si", "Si", "Si", "Si", "Si", "Si", "Si", "Si", "Si", "Si", "Si", "Si", "Si", "Si", "Si", "Si", "Si", "Si", "Si", "Si", "Si", "Si", "Si", "Si", "Si", "Si", "Si", "Si", "Si", "Si", "Si", "Si", "Si", "Si", "Si", "Si", "Si", "Si", "Si", "Si", "Si", "Si", "Si", "Si", "Si", "Si", "Si", "Si", "Si", "Si", "Zr", "Si", "Si", "Si", "Zr", "Zr", "Si", "Zr", "Zr", "Si", "Si", "Zr", "Zr", "Si", "In", "In", "Zr", "Zr", "Zr", "Zr", "In", "In", "Zr", "Zr", "Zr", "Zr", "Zr", "Zr", "In", "In", "Zr", "Zr"], "cartesian_positions_angstrom": [[-4.361, 4.548, -16.56], [1.424, 4.511, -16.185], [-0.58, 1.824, -16.005], [-2.557, 7.39, -15.898], [0.318, 6.937, -14.756], [-3.798, 10.004, -14.48], [-5.33, 6.81, -14.487], [-2.238, 4.558, -14.292], [0.368, 3.402, -14.065], [-5.038, 3.86, -14.134], [-2.588, 7.425, -12.584], [-0.905, 1.72, -12.486], [0.135, 8.202, -12.355], [0.449, 5.219, -12.064], [-5.727, 7.827, -11.931], [-4.355, 9.787, -11.737], [-5.547, 5.043, -11.715], [-2.673, 4.764, -11.508], [-0.933, 3.603, -10.492], [1.99, 6.786, -9.798], [-1.925, 7.038, -9.779], [-5.704, 6.89, -9.66], [-3.778, 10.865, -9.636], [-0.086, 5.564, -9.378], [-3.743, 5.561, -9.481], [-1.929, 2.661, -7.751], [-1.914, 8.203, -7.726], [1.928, 2.77, -7.705], [-3.825, 9.547, -7.682], [-0.033, 4.07, -7.604], [-3.822, 4.069, -7.677], [-1.926, 6.827, -5.796], [-5.763, 6.8, -5.792], [-1.941, 1.353, -5.776], [-3.829, 5.44, -5.77], [-0.01, 0.015, -5.762], [-0.02, 5.45, -5.718], [-3.846, 4.08, -3.846], [-3.846, 9.519, -3.846], [0.0, 4.08, -3.846], [-1.923, 8.159, -3.846], [1.923, 2.72, -3.846], [-1.923, 2.72, -3.846], [-1.923, 6.8, -1.923], [-5.77, 6.8, -1.923], [-1.923, 1.36, -1.923], [-3.846, 5.44, -1.923], [0.0, 0.0, -1.923], [0.0, 5.44, -1.923], [-3.846, 4.08, 0.0], [-3.846, 9.519, 0.0], [0.0, 4.08, 0.0], [-1.923, 8.159, 0.0], [1.923, 2.72, 0.0], [-1.923, 2.72, 0.0], [-1.923, 6.8, 1.923], [-5.77, 6.8, 1.923], [-1.923, 1.36, 1.923], [-3.846, 5.44, 1.923], [0.0, 0.0, 1.923], [0.0, 5.44, 1.923], [-3.846, 4.08, 3.846], [-3.846, 9.519, 3.846], [0.0, 4.08, 3.846], [-1.923, 8.159, 3.846], [1.923, 2.72, 3.846], [-1.923, 2.72, 3.846], [-1.92, 6.793, 5.773], [-5.767, 6.784, 5.753], [-1.904, 1.395, 5.799], [-3.847, 5.427, 5.792], [-0.005, -0.001, 5.762], [0.027, 5.461, 5.749], [-3.823, 4.077, 7.741], [0.053, 4.123, 7.666], [-1.914, 8.159, 7.697], [-1.871, 2.768, 7.742], [-5.773, 8.11, 7.687], [-3.866, 9.5, 7.681], [0.124, 5.598, 9.517], [-2.023, 6.784, 9.622], [-3.913, 5.312, 9.771], [-5.882, 6.611, 9.524], [-1.883, 1.621, 9.796], [-4.022, 10.715, 9.682], [-4.421, 8.212, 11.136], [0.902, 4.145, 11.226], [-4.203, 4.243, 12.106], [-1.752, 7.675, 11.81], [0.182, 1.65, 11.753], [-1.657, 4.747, 11.626], [2.594, 5.058, 12.521], [0.684, 6.955, 12.746], [-6.597, 4.257, 13.36], [-5.262, 6.538, 13.146], [-1.137, 2.982, 13.626], [-2.864, 6.678, 14.223], [1.521, 3.42, 14.407], [-0.717, 5.146, 14.229], [-4.377, 3.402, 15.034], [-0.677, 0.686, 14.992], [0.321, 6.224, 16.376], [-5.483, 6.16, 16.185], [-3.53, 8.84, 16.313], [-1.568, 3.428, 16.247], [-2.596, 6.169, 17.638], [1.252, 3.431, 17.678], [-4.506, 3.471, 18.01], [-0.686, 0.76, 17.928], [-1.707, 3.494, 19.313], [-5.364, 6.17, 19.401], [0.358, 6.092, 19.399], [-3.668, 8.985, 19.162], [-4.388, 3.47, 21.081], [-0.595, 0.71, 20.973], [-2.502, 6.155, 20.76], [1.296, 3.488, 20.85]]}}], "notes_on_the_results": {"notes": ["in all of its cells the two crystals have mixed, so the interface isn't abrupt: the barrier there is that of the mixed layer found, and not of the contact's own crystal and face, and the interface energy includes the heat of that reaction, as far as this thin cell and short search let it go", "the search could add or remove atoms at the chemical potentials given, as if from a reservoir, and the interface energy includes what that gained; had the two crystals been their only source, with pure elements left over, the same cells would give −0.22 J/m², or less if those elements reacted in turn"]}, "run_times": ["structure search with the learned potential PET-MAD, 2 runs (117 to 156 atoms): 467 to 470 s each on 16 vCPUs (AMD EPYC, Intel Xeon).", "r²SCAN relaxation in our DFT code, 2 runs (117 to 156 atoms): 172 to 342 s each on 16 vCPUs (AMD EPYC).", "r²SCAN single point in our DFT code (156 atoms): 640 s on 16 vCPUs (AMD EPYC).", "r²SCAN single point in our DFT code (117 atoms): 141 s on 16 vCPUs (AMD EPYC)."]}